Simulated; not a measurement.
{"formula": "MoFeAl2", "space_group": "P4/mmm", "property": "altermagnetism and spin splitting", "method": {"name": "r²SCAN", "program": "dft", "known_error": "Its classing of a given order agreed with a second analysis for all 137 antiferromagnets in our tests, so it is as sure as the calculated order and structure."}, "notes": ["In the calculated order, spins are opposed in all of the Fe–Fe pairs at 2.73 Å and in none at 3.85 Å. The real crystal's pattern can be another.", "The remaining notes are on the crystal's structure and ground state.", "r²SCAN puts the magnetic metals Cr, Fe and Co too low in energy beside many of their compounds, so one that has been made can seem unstable, most of all where that element is among its competing phases.", "r²SCAN can give a metal moments that are too large, or that the real one lacks, and can choose the wrong order."], "values": {"is_altermagnet": false, "largest_spin_moment_within_a_sphere_μB": 2.25}, "structure": {"cell": {"a": 2.725, "c": 7.495}, "sites": [["Mo", "1a", 0, 0, 0], ["Fe", "1b", 0, 0, 0.5], ["Al", "2h", 0.5, 0.5, 0.273]], "relaxed_in": "r²SCAN", "starting_structure": "a calculated one from the Alexandria database"}, "ground_state": {"method": "r²SCAN", "program": "dft", "energy_above_hull_meV_per_atom": 135, "magnetic_order": "antiferromagnetic"}, "notes_on_the_results": {"notes": ["It isn't an altermagnet, since a translation takes one spin's atoms to the other's, which makes the two spins' bands the same at every k-point. None of the orders that were searched is one."]}}